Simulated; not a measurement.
{"formula": "KBO2", "space_group": "R-3c", "property": "elastic stiffness", "method": {"name": "r²SCAN, from the stresses under strains of about 1% with the atoms relaxed, at 0 K", "program": "dft", "known_error": "In our tests of r²SCAN on semiconductors and insulators without moments, the bulk modulus was typically 6% from the measured one (167 crystals), and the shear modulus 4%, mostly too high (57)."}, "notes": ["The constants are the independent ones, in Voigt's notation, with x along a and y in the plane of a and b.", "The first three moduli are a polycrystal's, as Hill's means of Reuss's and Voigt's bounds, and they give the sound speeds and the Debye temperature. The hydrostatic bulk modulus is a single crystal's, in the limit of zero pressure. The minimum conductivity is Cahill's estimate of what vibrations alone would carry in the same solid fully disordered, at high temperature, and isn't the crystal's.", "An elastically stable crystal can still have unstable vibrations.", "The remaining notes are on the crystal's structure and ground state.", "The gap in r²SCAN is typically 20 to 30% too narrow, by our tests."], "values": {"bulk_modulus_GPa": 37.6, "shear_modulus_GPa": 15.5, "young_modulus_GPa": 40.8, "poisson_ratio": 0.32, "elastically_stable": true, "elastic_constants_GPa": {"C11": 83.0, "C12": 36.3, "C13": 25.5, "C33": 35.6, "C44": 11.2, "C14": -2.1}, "density_g_per_cm3": 2.4, "hydrostatic_bulk_modulus_GPa": 33.3, "bulk_modulus_bounds_GPa": [33.3, 41.8], "shear_modulus_bounds_GPa": [14.1, 16.8], "universal_anisotropy_index": 1.2, "bulk_over_shear_modulus": 2.43, "young_moduli_along_x_y_z_GPa": [59.1, 59.1, 24.7], "linear_compressibilities_along_x_y_z_per_TPa": [3.43, 3.43, 23.2], "longitudinal_sound_speed_km_per_s": 4.92, "transverse_sound_speed_km_per_s": 2.54, "mean_sound_speed_km_per_s": 2.84, "debye_temperature_K": 350, "minimum_lattice_thermal_conductivity_W_per_m_K": 0.95}, "measured": ["Measured: density 2.3 g/cm³ (298 K)."], "structure": {"cell": {"a": 12.755, "c": 7.241}, "sites": [["K", "18e", 0.4391, 0, 0.25], ["B", "18e", 0.1132, 0, 0.25], ["O", "18e", 0.2163, 0, 0.25], ["O", "18e", 0.8917, 0, 0.25]], "relaxed_in": "r²SCAN", "starting_structure": "a measured one from the Crystallography Open Database"}, "ground_state": {"method": "r²SCAN", "program": "dft", "energy_above_hull_meV_per_atom": 0, "magnetic_order": "none"}, "run_times": {"this_property": ["r²SCAN relaxation in a fixed cell for the elastic constants, 3 runs (24 atoms, 4×4×4 k-mesh): from 8 s (1 step) to 37 s (5 steps) on 4 vCPUs (Intel Xeon), summing to 72 s.", "r²SCAN relaxation in a fixed cell for the elastic constants, 2 runs (24 atoms, 4×4×4 k-mesh): 10 s (5 steps) and 16 s (6 steps) on 16 vCPUs (AMD EPYC).", "Together these used 12 vCPU-minutes."]}}